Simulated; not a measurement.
{"formula": "Zr2Co2Ge", "space_group": "C2/c", "property": "altermagnetism and spin splitting", "method": {"name": "r²SCAN", "program": "dft", "known_error": "Its classing of a given order agreed with a second analysis for all 137 antiferromagnets in our tests, so it is as sure as the calculated order and structure."}, "notes": ["The remaining notes are on the crystal's structure and ground state.", "r²SCAN puts the magnetic metals Cr, Fe and Co too low in energy beside many of their compounds, so one that has been made can seem unstable, most of all where that element is among its competing phases."], "caution": "The crystal's structure or ground state is in some doubt; see the notes after the results.", "structure": {"cell": {"a": 8.863, "b": 5.049, "c": 7.26, "beta": 103.75}, "sites": [["Zr", "8f", 0.1452, 0.1482, 0.1466], ["Co", "8f", 0.1419, 0.3594, 0.5034], ["Ge", "4e", 0, 0.6567, 0.25]], "relaxed_in": "r²SCAN", "starting_structure": "a calculated one from the Alexandria database"}, "values": {"is_altermagnet": false, "largest_spin_moment_within_a_sphere_μB": 0.83}, "ground_state": {"method": "r²SCAN", "program": "dft", "energy_above_hull_meV_per_atom": 111, "magnetic_order": "antiferromagnetic"}, "notes_on_the_results": {"notes": ["In the calculated order, spins are parallel out to 2.22 Å, and opposed in all of the Co–Co pairs at 2.88 Å and in all at 3.90 Å. The real crystal's pattern can be another.", "It isn't an altermagnet, since a translation takes one spin's atoms to the other's, which makes the two spins' bands the same at every k-point. None of the orders that were searched is one.", "The remaining notes are on the crystal's structure and ground state.", "DFT often gives a metal weak moments that the real one lacks, so this one's may not be real."]}}